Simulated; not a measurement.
{"formula": "Ti2CrNiIr2Al2", "space_group": "P-4m2", "property": "Bader charges", "method": {"name": "r²SCAN, with Bader's analysis of the density", "program": "our DFT code", "known_error": "In our tests on over 100 crystals, our DFT code's and VASP's mean charges of an element differed by 0.01 e in the median, and by about 0.3 e at most, in perchlorates, where our DFT code's match a calculation with all the electrons."}, "notes": ["A Bader charge is not an oxidation state: in a salt it's usually smaller, and in an alloy it also counts how the atoms share the space.", "Our own script averages the atoms' charges, and gives any maximum of the density on a bond between two like atoms of a non-metal or metalloid to those atoms.", "Electrons between the atoms, as in an electride, count as an atom's unless the density has a maximum there.", "The values leave out spin–orbit coupling.", "The remaining notes are on the crystal's structure and ground state.", "r²SCAN can give a metal moments that are too large, or that the real one lacks, and can choose the wrong order."], "structure": {"cell": {"a": 4.263, "c": 6.046}, "sites": [["Ti", "2g", 0, 0.5, 0.251], ["Cr", "1a", 0, 0, 0], ["Ni", "1c", 0.5, 0.5, 0.5], ["Ir", "1b", 0.5, 0.5, 0], ["Ir", "1d", 0, 0, 0.5], ["Al", "2g", 0, 0.5, 0.7436]], "relaxed_in": "r²SCAN", "starting_structure": "a calculated one from the Open Quantum Materials Database"}, "values": {"mean_charges_e": {"Ti": 1.44, "Cr": 0.15, "Ni": -0.66, "Ir": -3.05, "Al": 1.87}, "mean_basin_volumes_Å3": {"Ti": 9.1, "Cr": 12.8, "Ni": 14.2, "Ir": 26.4, "Al": 5.9}}, "ground_state": {"method": "r²SCAN", "program": "our DFT code", "energy_above_hull_meV_per_atom": 0, "magnetic_order": "ferrimagnetic"}, "run_times": {"this_property": ["Our DFT code, r²SCAN single point with Bader charges (8 atoms, 768 k-points, spin-polarised): 2.3 min on 4 vCPUs (AMD EPYC)."]}}